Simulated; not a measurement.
{"formula": "YTiGa", "space_group": "P4/nmm", "property": "a calculation that gave no result", "of": {"calculation": "the spins' linear response", "settings": {"transition": "Curie", "functional": "r2SCAN"}}, "method": {"name": "the spins' linear response, for the crystal as relaxed in r²SCAN", "program": "dft"}, "notes": ["The remaining notes are on the crystal's structure and ground state.", "r²SCAN can give a metal moments that are too large, or that the real one lacks, and can choose the wrong order."], "caution": "The crystal's structure or ground state is in some doubt; see the notes after the results.", "structure": {"origin_choice": 2, "cell": {"a": 4.109, "c": 7.755}, "sites": [["Y", "2c", 0.25, 0.25, 0.3519], ["Ti", "2a", 0.75, 0.25, 0], ["Ga", "2c", 0.25, 0.25, 0.7616]], "relaxed_in": "r²SCAN", "starting_structure": "a calculated one from the Alexandria database"}, "ground_state": {"method": "r²SCAN", "program": "dft", "energy_above_hull_meV_per_atom": 17, "magnetic_order": "ferromagnetic", "kind_of_order_is_decided_in_this_method": false}, "notes_on_the_results": {"notes": ["The calculation in r²SCAN gave no ordering temperature. The response couldn't be completed, as happens where a moment dies on the finer mesh or the state is unstable, so there are no values.", "The remaining notes are on the crystal's structure and ground state.", "The magnetic order is undecided, since the lowest states are too close to rank with confidence."]}, "run_times": {"this_calculation": ["r²SCAN single point (6 atoms, 128 k-points, spin-polarised, light settings): 17 s on 4 vCPUs (AMD EPYC).", "r²SCAN single point with exchange couplings, stopped by an error (6 atoms, 864 k-points, spin-polarised): 1.7 min on 16 vCPUs (AMD EPYC).", "Together these used 29 vCPU-minutes."]}}